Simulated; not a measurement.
{"formula": "Ba2CuSi2O7", "space_group": "P-42_1m", "property": "shifts of the vibrations at Γ with pressure", "method": {"name": "harmonic modes at Γ, from force constants by displacements in r²SCAN, in cells with 2% less and more volume, with the shape and atoms relaxed, in the same magnetic order", "program": "The DFT code, with our own scripts for the modes and their slopes", "known_error": "We haven't tested a magnet's slopes against measurement, but in 14 insulators without moments, half of 62 measured slopes, all under 10 cm⁻¹ per GPa, were met within 0.4."}, "notes": ["A Grüneisen parameter is −d ln ν/d ln V, and a slope is that times the frequency over the bulk modulus, both at zero pressure and 0 K.", "In our tests, two codes' Grüneisen parameters differed by up to 0.15 for lines above 170 cm⁻¹, and mostly by up to 0.4 for those from 90 to 150, and none under 90 was compared. For a line near 90 cm⁻¹ that pressure softens fast, they were −5.9 and −4.4.", "Polar modes are taken at their transverse frequencies.", "The remaining notes are on the crystal's structure and ground state.", "r²SCAN can choose the wrong magnetic order, or give one to a crystal that really has none."], "caution": "The crystal's structure or ground state is in some doubt; see the notes after the results.", "structure": {"cell": {"a": 8.331, "c": 5.28}, "sites": [["Ba", "4e", 0.1671, 0.6671, 0.4918], ["Cu", "2a", 0, 0, 0], ["Si", "4e", 0.3658, 0.8658, 0.0235], ["O", "2c", 0, 0.5, 0.8716], ["O", "4e", 0.3662, 0.8662, 0.72], ["O", "8f", 0.0788, 0.1974, 0.846]], "relaxed_in": "r²SCAN", "starting_structure": "a measured one from the Crystallography Open Database"}, "values": {"highest_mode_slope_cm-1_per_GPa": 6.2, "highest_mode_gruneisen_parameter": 0.58, "least_gruneisen_parameter_of_modes_from_50_cm-1": -0.6, "modes": [{"frequency_cm-1": 58, "symmetry": "B1", "allowed_in": "Raman", "gruneisen_parameter": 1.2, "slope_cm-1_per_GPa": 0.7, "kinetic_energy_and_motion": "Ba 96%"}, {"frequency_cm-1": 73, "symmetry": "E", "allowed_in": "Raman and infrared", "gruneisen_parameter": 2.4, "slope_cm-1_per_GPa": 1.9, "kinetic_energy_and_motion": "Ba 66%, O 25%"}, {"frequency_cm-1": 92, "symmetry": "A1", "allowed_in": "Raman", "gruneisen_parameter": 1.9, "slope_cm-1_per_GPa": 1.9, "kinetic_energy_and_motion": "Ba 99%"}, {"frequency_cm-1": 96, "symmetry": "E", "allowed_in": "Raman and infrared", "gruneisen_parameter": 2.0, "slope_cm-1_per_GPa": 2.1, "kinetic_energy_and_motion": "Ba 69%"}, {"frequency_cm-1": 100, "symmetry": "A2", "allowed_in": "neither Raman nor infrared", "gruneisen_parameter": 1.6, "slope_cm-1_per_GPa": 1.7, "kinetic_energy_and_motion": "Ba 98%"}, {"frequency_cm-1": 103, "symmetry": "B1", "allowed_in": "Raman", "gruneisen_parameter": -0.6, "slope_cm-1_per_GPa": -0.7, "kinetic_energy_and_motion": "Cu 92%"}, {"frequency_cm-1": 109, "symmetry": "A1", "allowed_in": "Raman", "gruneisen_parameter": 1.1, "slope_cm-1_per_GPa": 1.3, "kinetic_energy_and_motion": "Ba 92%"}, {"frequency_cm-1": 110, "symmetry": "E", "allowed_in": "Raman and infrared", "gruneisen_parameter": 1.1, "slope_cm-1_per_GPa": 1.4, "kinetic_energy_and_motion": "Ba 46%, O 33%, Cu 19%"}, {"frequency_cm-1": 117, "symmetry": "B2", "allowed_in": "Raman and infrared", "gruneisen_parameter": -0.1, "slope_cm-1_per_GPa": -0.1, "kinetic_energy_and_motion": "Cu 76%, Ba 21%"}, {"frequency_cm-1": 132, "symmetry": "A2", "allowed_in": "neither Raman nor infrared", "gruneisen_parameter": 0.4, "slope_cm-1_per_GPa": 0.6, "kinetic_energy_and_motion": "O 84%, Si 15%; turns Si₂O₇ groups"}, {"frequency_cm-1": 135, "symmetry": "E", "allowed_in": "Raman and infrared", "gruneisen_parameter": 2.0, "slope_cm-1_per_GPa": 2.9, "kinetic_energy_and_motion": "Ba 47%, O 24%, Cu 23%"}, {"frequency_cm-1": 153, "symmetry": "B2", "allowed_in": "Raman and infrared", "gruneisen_parameter": 2.4, "slope_cm-1_per_GPa": 4.0, "kinetic_energy_and_motion": "Ba 81%"}, {"frequency_cm-1": 157, "symmetry": "B1", "allowed_in": "Raman", "gruneisen_parameter": 1.0, "slope_cm-1_per_GPa": 1.8, "kinetic_energy_and_motion": "O 78%, Si 16%"}, {"frequency_cm-1": 168, "symmetry": "B2", "allowed_in": "Raman and infrared", "gruneisen_parameter": 1.5, "slope_cm-1_per_GPa": 2.7, "kinetic_energy_and_motion": "Ba 41%, O 35%"}, {"frequency_cm-1": 178, "symmetry": "A1", "allowed_in": "Raman", "gruneisen_parameter": 1.54, "slope_cm-1_per_GPa": 3.0, "kinetic_energy_and_motion": "O 66%, Si 33%; shifts Si₂O₇ groups"}, {"frequency_cm-1": 179, "symmetry": "E", "allowed_in": "Raman and infrared", "gruneisen_parameter": 1.04, "slope_cm-1_per_GPa": 2.0, "kinetic_energy_and_motion": "O 80%, Si 16%"}, {"frequency_cm-1": 189, "symmetry": "E", "allowed_in": "Raman and infrared", "gruneisen_parameter": 1.35, "slope_cm-1_per_GPa": 2.8, "kinetic_energy_and_motion": "O 54%, Si 31%; shifts Si₂O₇ groups"}, {"frequency_cm-1": 203, "symmetry": "E", "allowed_in": "Raman and infrared", "gruneisen_parameter": 0.94, "slope_cm-1_per_GPa": 2.1, "kinetic_energy_and_motion": "O 62%, Cu 28%"}, {"frequency_cm-1": 219, "symmetry": "A2", "allowed_in": "neither Raman nor infrared", "gruneisen_parameter": 1.02, "slope_cm-1_per_GPa": 2.4, "kinetic_energy_and_motion": "O 98%; bends Si₂O₇ groups"}, {"frequency_cm-1": 240, "symmetry": "A1", "allowed_in": "Raman", "gruneisen_parameter": 1.76, "slope_cm-1_per_GPa": 4.6, "kinetic_energy_and_motion": "O 84%; bends Si₂O₇ groups"}, {"frequency_cm-1": 242, "symmetry": "E", "allowed_in": "Raman and infrared", "gruneisen_parameter": 1.2, "slope_cm-1_per_GPa": 3.2, "kinetic_energy_and_motion": "Cu 56%, O 34%"}, {"frequency_cm-1": 257, "symmetry": "B1", "allowed_in": "Raman", "gruneisen_parameter": 1.23, "slope_cm-1_per_GPa": 3.5, "kinetic_energy_and_motion": "O 97%; bends Si₂O₇ groups"}, {"frequency_cm-1": 267, "symmetry": "A1", "allowed_in": "Raman", "gruneisen_parameter": 0.59, "slope_cm-1_per_GPa": 1.7, "kinetic_energy_and_motion": "O 94%; bends Si₂O₇ groups"}, {"frequency_cm-1": 272, "symmetry": "B2", "allowed_in": "Raman and infrared", "gruneisen_parameter": 1.3, "slope_cm-1_per_GPa": 3.9, "kinetic_energy_and_motion": "O 90%; bends Si₂O₇ groups"}, {"frequency_cm-1": 306, "symmetry": "E", "allowed_in": "Raman and infrared", "gruneisen_parameter": 1.18, "slope_cm-1_per_GPa": 4.0, "kinetic_energy_and_motion": "O 74%, Cu 22%"}, {"frequency_cm-1": 318, "symmetry": "E", "allowed_in": "Raman and infrared", "gruneisen_parameter": 1.14, "slope_cm-1_per_GPa": 4.0, "kinetic_energy_and_motion": "O 89%; bends Si₂O₇ groups"}, {"frequency_cm-1": 338, "symmetry": "B1", "allowed_in": "Raman", "gruneisen_parameter": 1.44, "slope_cm-1_per_GPa": 5.3, "kinetic_energy_and_motion": "O 93%; bends Si₂O₇ groups"}, {"frequency_cm-1": 338, "symmetry": "B2", "allowed_in": "Raman and infrared", "gruneisen_parameter": 0.75, "slope_cm-1_per_GPa": 2.8, "kinetic_energy_and_motion": "O 85%; bends Si₂O₇ groups"}, {"frequency_cm-1": 385, "symmetry": "E", "allowed_in": "Raman and infrared", "gruneisen_parameter": 1.08, "slope_cm-1_per_GPa": 4.5, "kinetic_energy_and_motion": "O 93%; bends Si₂O₇ groups"}, {"frequency_cm-1": 412, "symmetry": "A2", "allowed_in": "neither Raman nor infrared", "gruneisen_parameter": 1.29, "slope_cm-1_per_GPa": 5.8, "kinetic_energy_and_motion": "O 88%; bends Si₂O₇ groups"}, {"frequency_cm-1": 440, "symmetry": "B2", "allowed_in": "Raman and infrared", "gruneisen_parameter": 0.85, "slope_cm-1_per_GPa": 4.1, "kinetic_energy_and_motion": "O 94%; bends Si₂O₇ groups"}, {"frequency_cm-1": 442, "symmetry": "B1", "allowed_in": "Raman", "gruneisen_parameter": 0.19, "slope_cm-1_per_GPa": 0.9, "kinetic_energy_and_motion": "O 61%, Si 38%; bends Si₂O₇ groups"}, {"frequency_cm-1": 446, "symmetry": "A2", "allowed_in": "neither Raman nor infrared", "gruneisen_parameter": 0.17, "slope_cm-1_per_GPa": 0.8, "kinetic_energy_and_motion": "O 67%, Si 33%; bends Si₂O₇ groups"}, {"frequency_cm-1": 450, "symmetry": "A1", "allowed_in": "Raman", "gruneisen_parameter": 0.71, "slope_cm-1_per_GPa": 3.5, "kinetic_energy_and_motion": "O 99%; bends Si₂O₇ groups"}, {"frequency_cm-1": 456, "symmetry": "E", "allowed_in": "Raman and infrared", "gruneisen_parameter": 0.26, "slope_cm-1_per_GPa": 1.3, "kinetic_energy_and_motion": "O 60%, Si 38%; bends Si₂O₇ groups"}, {"frequency_cm-1": 511, "symmetry": "E", "allowed_in": "Raman and infrared", "gruneisen_parameter": 0.4, "slope_cm-1_per_GPa": 2.2, "kinetic_energy_and_motion": "O 76%, Si 22%; bends Si₂O₇ groups"}, {"frequency_cm-1": 530, "symmetry": "E", "allowed_in": "Raman and infrared", "gruneisen_parameter": 0.68, "slope_cm-1_per_GPa": 3.9, "kinetic_energy_and_motion": "O 76%, Si 19%; bends Si₂O₇ groups"}, {"frequency_cm-1": 556, "symmetry": "B2", "allowed_in": "Raman and infrared", "gruneisen_parameter": 0.48, "slope_cm-1_per_GPa": 2.9, "kinetic_energy_and_motion": "O 80%, Si 19%; bends Si₂O₇ groups"}, {"frequency_cm-1": 560, "symmetry": "A1", "allowed_in": "Raman", "gruneisen_parameter": 0.52, "slope_cm-1_per_GPa": 3.1, "kinetic_energy_and_motion": "O 69%, Si 31%; bends Si₂O₇ groups"}, {"frequency_cm-1": 631, "symmetry": "A1", "allowed_in": "Raman", "gruneisen_parameter": 0.53, "slope_cm-1_per_GPa": 3.6, "kinetic_energy_and_motion": "Si 56%, O 44%; stretches Si–O symmetrically"}, {"frequency_cm-1": 645, "symmetry": "B2", "allowed_in": "Raman and infrared", "gruneisen_parameter": 0.54, "slope_cm-1_per_GPa": 3.8, "kinetic_energy_and_motion": "Si 55%, O 45%; stretches Si–O symmetrically"}, {"frequency_cm-1": 824, "symmetry": "E", "allowed_in": "Raman and infrared", "gruneisen_parameter": 0.63, "slope_cm-1_per_GPa": 5.6, "kinetic_energy_and_motion": "O 84%, Si 16%; stretches Si–O"}, {"frequency_cm-1": 887, "symmetry": "E", "allowed_in": "Raman and infrared", "gruneisen_parameter": 0.6, "slope_cm-1_per_GPa": 5.8, "kinetic_energy_and_motion": "O 55%, Si 45%; stretches Si–O antisymmetrically"}, {"frequency_cm-1": 896, "symmetry": "B1", "allowed_in": "Raman", "gruneisen_parameter": 0.63, "slope_cm-1_per_GPa": 6.1, "kinetic_energy_and_motion": "O 60%, Si 40%; stretches Si–O antisymmetrically"}, {"frequency_cm-1": 899, "symmetry": "B2", "allowed_in": "Raman and infrared", "gruneisen_parameter": 0.51, "slope_cm-1_per_GPa": 5.0, "kinetic_energy_and_motion": "O 78%, Si 22%; stretches Si–O symmetrically"}, {"frequency_cm-1": 905, "symmetry": "A1", "allowed_in": "Raman", "gruneisen_parameter": 0.51, "slope_cm-1_per_GPa": 5.1, "kinetic_energy_and_motion": "O 81%, Si 19%; stretches Si–O symmetrically"}, {"frequency_cm-1": 945, "symmetry": "E", "allowed_in": "Raman and infrared", "gruneisen_parameter": 0.73, "slope_cm-1_per_GPa": 7.5, "kinetic_energy_and_motion": "O 80%, Si 20%; stretches Si–O antisymmetrically"}, {"frequency_cm-1": 976, "symmetry": "A2", "allowed_in": "neither Raman nor infrared", "gruneisen_parameter": 0.57, "slope_cm-1_per_GPa": 6.0, "kinetic_energy_and_motion": "O 60%, Si 40%; stretches Si–O antisymmetrically"}, {"frequency_cm-1": 976, "symmetry": "B2", "allowed_in": "Raman and infrared", "gruneisen_parameter": 0.58, "slope_cm-1_per_GPa": 6.2, "kinetic_energy_and_motion": "O 53%, Si 47%; stretches Si–O antisymmetrically"}, {"frequency_cm-1": 977, "symmetry": "E", "allowed_in": "Raman and infrared", "gruneisen_parameter": 0.69, "slope_cm-1_per_GPa": 7.4, "kinetic_energy_and_motion": "O 64%, Si 36%; stretches Si–O antisymmetrically"}, {"frequency_cm-1": 994, "symmetry": "A1", "allowed_in": "Raman", "gruneisen_parameter": 0.58, "slope_cm-1_per_GPa": 6.2, "kinetic_energy_and_motion": "O 55%, Si 45%; stretches Si–O antisymmetrically"}], "bulk_modulus_GPa": 92, "percent_change_of_axes_for_1_percent_of_volume": {"a": 0.25, "c": 0.5}}, "ground_state": {"method": "r²SCAN", "program": "dft", "energy_above_hull_meV_per_atom": 25, "magnetic_order": "antiferromagnetic"}, "notes_on_the_results": {"notes": ["A separate calculation of its harmonic spectrum, by frozen waves, found no imaginary mode at its own wavevectors.", "The remaining notes are on the crystal's structure and ground state.", "Without a U, the gap in r²SCAN of a compound with moments on an open d shell can be several times too narrow."]}, "run_times": {"this_property": ["r²SCAN relaxation in a fixed cell, 5 runs (24 atoms, 175 k-points, spin-polarised): from 37 s (1 step) to 1.9 min (6 steps) on 16 vCPUs (AMD EPYC), summing to 6.2 min.", "r²SCAN finite-difference Γ-point phonons with their ground state, 3 runs (24 atoms, 54 k-points, spin-polarised): 7.0 to 7.7 min each on 16 vCPUs (AMD EPYC), summing to 22 min.", "Together these used 7.6 vCPU-hours."]}}